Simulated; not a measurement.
{"formula": "TeO2", "space_group": "P2_12_12_1", "property": "point defect", "of": {"defect": "Fe on Te's site"}, "method": {"name": "HSE06 supercell at one k-point, with the atoms held where r²SCAN left them after a search in PBEsol, and corrected for its size", "program": "VASP 6.6.1, with our DFT code for the band gap and the permittivities, and pydefect 0.10.1 for the correction", "known_error": "Twelve levels of V to Ni in five semiconductors, none an oxide or halide, lay 0.2 eV too near the valence band on average and up to 0.75."}, "notes": ["Charges from +2 to −4 were calculated, in a supercell of 48 atoms whose images lie 9.8 Å apart. There, at one mean-value k-point, away from Γ, VASP relaxed 34 defect structures with PBEsol, and then, with r²SCAN, the best at each charge that the defect held. A relaxation stops, often at its first step in the second functional, once it is predicted to gain under 4 meV more in the first or 8 meV in the second, and that gain is counted. One that runs out of steps may have up to 50 meV left. The size correction (after Kumagai and Oba) uses a static permittivity of 11 to 22 by axis.", "Only the nearest neighbours are listed, so longer bonds may be left out.", "The remaining notes are on the crystal's structure and ground state.", "The gap in r²SCAN is typically 20 to 30% too narrow, by our tests.", "With spin–orbit coupling a gap in r²SCAN is usually too narrow, so it needn't be nearer the real one than the gap without."], "caution": "Some of these results are doubtful; see the notes after them.", "structure": {"cell": {"a": 4.433, "b": 4.882, "c": 8.785}, "sites": [["Te", "4a", 0.1184, 0.0321, 0.3975], ["O", "4a", 0.1712, 0.2464, 0.2246], ["O", "4a", 0.2252, 0.3572, 0.5397]], "relaxed_in": "r²SCAN", "starting_structure": "a measured one from the Crystallography Open Database"}, "values": {"host_band_gap_eV": 4.25, "stable_charges": [1, 0, -1, -2, -4], "transition_levels": [{"charges": "+1/0", "above_valence_band_eV": 0.34, "below_conduction_band_eV": 3.91}, {"charges": "0/-1", "above_valence_band_eV": 0.57, "below_conduction_band_eV": 3.67}, {"charges": "-1/-2", "above_valence_band_eV": 2.77, "below_conduction_band_eV": 1.48}, {"charges": "-2/-4", "above_valence_band_eV": 3.96, "below_conduction_band_eV": 0.29}]}, "ground_state": {"method": "r²SCAN", "program": "our DFT code", "energy_above_hull_meV_per_atom": 0, "magnetic_order": "none"}, "notes_on_the_results": {"notes": ["VASP then ran HSE06 on seven of the defect's structures and on the perfect cell, with the atoms held. Those are the states that were stable in r²SCAN or might become so, and the hybrid hasn't tested any other charge. The valence-band top is the perfect cell's highest level, moved by r²SCAN's step from its k-point to the true top, and the gap of 4.2 eV is HSE06's by our DFT code. These values leave out spin–orbit coupling, which narrows the ground state's gap by 0.13 eV.", "As the Fermi level rises through the gap, the defect's charge goes from +1 to 0, then −1, then −2, then −4. (+1/0) lies 0.34 eV above the valence-band top and 3.91 eV below the conduction-band bottom. (0/−1) lies 0.57 eV above the valence-band top and 3.67 eV below the conduction-band bottom. (−1/−2) lies 2.77 eV above the valence-band top and 1.48 eV below the conduction-band bottom. (−2/−4) lies 3.96 eV above the valence-band top and 0.29 eV below the conduction-band bottom. It takes more than one electron at once (negative U), and there the charge −3 lies 0.40 eV higher.", "Counting from the valence-band top, the study from r²SCAN's energies, in the same gap, has (+2/+1) at 0.18 eV; (+1/0) at 0.89 eV; (0/−1) at 1.16 eV; (−1/−2) at 2.92 eV; (−2/−4) at 3.80 eV.", "At a charge of −2, with four unpaired electrons and 94% of the atoms' spin on one Fe, it has 4 O at 1.90 to 2.04 Å, where Te had 4 O at 1.86 to 2.18 Å, and lies 0.6 Å off the site. At a charge of −1, with five unpaired electrons and 86% of the atoms' spin on one Fe, it has 4 O at 1.82 to 1.94 Å, where Te had 4 O at 1.86 to 2.18 Å, and lies 0.4 Å off the site. At a charge of −4, with four unpaired electrons and 93% of the atoms' spin on one Fe, it has 4 O at 2.04 to 2.09 Å, where Te had 4 O at 1.86 to 2.18 Å, and lies 0.6 Å off the site, and one O atom has moved 1.1 Å off its site. At a charge of 0, with four unpaired electrons and 87% of the atoms' spin on one Fe, it has 4 O at 1.71 to 1.84 Å, where Te had 4 O at 1.86 to 2.18 Å, and lies 0.5 Å off the site. At a charge of +1, with three unpaired electrons and 89% of the atoms' spin on one Fe, it has 4 O at 1.64 to 1.81 Å, where Te had 4 O at 1.86 to 2.18 Å, and lies 0.4 Å off the site, and one O atom has moved 0.9 Å towards the defect's site.", "At a charge of +2, HSE06 leaves a force of 1.4 eV/Å, net of any in the perfect cell, on an atom of a localised state that misses being stable by 0.22 eV, so that state might gain up to some tenths of an eV by relaxing.", "At a charge of +2 at least one starting structure didn't settle, or rearranged the whole cell, and is left out. Where Fe has a partly filled d or f shell, its levels are less sure, since its structures and spins are r²SCAN's, and a hybrid too can misplace such a shell. That near the conduction-band bottom, and at so high a charge, (−2/−4) may not lie in the gap at all, given the error of the correction for the cell's size.", "The charge 0 is stable by only 0.11 eV, which is within this method's error, so it may not be stable at all. In the study in r²SCAN, the last electron at a charge of −4 is bound hardly more deeply, if at all, than one that traps itself in the perfect crystal, which gains 0.62 eV with its self-interaction avoided. So it may belong or pass to the host, and that charge may not be stable. HSE06 often makes so wide a gap too narrow, by a few tenths of an eV or, in the widest, by over 2 eV, so levels may lie further from one edge or both than is given, and one just inside the true gap may be missed."]}, "run_times": {"this_property": ["Our DFT code, r²SCAN single point (12 atoms, 48 k-points): 8 s on 4 vCPUs (AMD EPYC).", "Our DFT code, HSE06 single point with band energies (12 atoms, 32 k-points, bands at 4 k-points): 43 s on 16 vCPUs (AMD EPYC).", "Our DFT code, r²SCAN single point with band energies (12 atoms, 108 k-points, bands at 4 k-points): 9 s on 4 vCPUs (AMD EPYC).", "Our DFT code, r²SCAN DFPT Γ-point phonons, permittivity and Born charges with their ground state (12 atoms, 48 k-points, further k-points of its own for the field's response): 21 s on 16 vCPUs (AMD EPYC).", "pydefect, finite-size charge corrections, 42 runs: 2 to 3 s each on 4 vCPUs, summing to 88 s.", "Its runs, timed or not, include those on the perfect crystal, and the semilocal search for the defect's structures."]}}